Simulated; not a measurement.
{"material": "amorphous Hf₆₁Al₂₃Ti₁₆ oxide", "family": "amorphous high-κ oxides", "design": {"base": "Hf", "second": "Ti", "second_percent": 16, "third": "Al", "third_percent": 23, "fourth": null, "fourth_percent": 0, "nitrogen": 0}, "nominal_atomic_percent": {"Al": 7.97, "Hf": 21.14, "O": 65.34, "Ti": 5.55}, "method": "One cell of this glass, which learned potentials quenched from the melt and DFT then relaxed. One cell's values scatter about the glass's. Springs kept the hot anions from pairing. So fast a quench leaves more disorder than a real glass has, and the composition may really crystallise or unmix. VASP then calculated the cells in r²SCAN+rVV10 at one k-point, without spin. A cell counts as relaxed if no force is over 0.15 eV/Å. A learned potential proposes how the ions follow a strain or a field, and directions in which it slides are pinned. That can leave one cell's modulus a fifth too high. The moduli are Voigt's averages, an upper bound. Neighbours are counted within 1.32 times the cation's usual distance to its three nearest anions, and their means are over the cations. The mean bond length averages each kind of bond's median. The formation energy is from the elements' crystals and molecules, whose runs had their own cutoff and k-meshes, with no correction. The electrons' responses are plain r²SCAN's. The spectrum is of independent electrons on a finer mesh, with the empty bands raised by HSE06's shift. Tauc's line is fitted where α is 30,000 to 200,000 per cm, and no gap is given where it ends well below the cells' lowest transitions. The index is at 633 nm, from ε∞ in a finite field, with that spectrum's dispersion.", "check_against_measurements": {"summary": "Against measurements on dense films and bulk glasses of oxides and oxynitrides, this method's mean error, and its root-mean-square error in a change, were: density 1% low and 5% (45 cases); Young's modulus 18% low and 21% (29 cases); index 1% high and 3% (34 cases); dielectric constant κ 3% low and 37% (76 cases); Tauc gap 13% low and 23% (31 cases, and 1 with no value). Over amorphous materials of all sorts, they were 1% high and 2% for 50 bond lengths, and 1% high and 13% for 53 coordination numbers. No formation energy or thermal conductivity was compared.", "properties": {"density": {"bar": "met", "least_change_taken_as_resolved": "12%"}, "Young's modulus": {"bar": "missed, with an error in a change of 21% (23% among films), against a bar of 11% and 64% for predicting no change", "least_change_taken_as_resolved": "26%"}, "refractive index": {"bar": "missed, with an error in a change of 4.1% among films, against a bar of 3.5% and 19% for predicting no change", "least_change_taken_as_resolved": "7%"}, "dielectric constant κ": {"bar": "missed, with an error in a change of 37% (45% among films), against a bar of 15% and 90% for predicting no change", "least_change_taken_as_resolved": "57%"}, "Tauc gap": {"bar": "missed, with an error in a change of 23%, against a bar of 9% and 39% for predicting no change", "least_change_taken_as_resolved": "26%"}, "mean bond length": {"bar": "missed, with an error in a change of 2.7% among films, against a bar of 2% and 22% for predicting no change", "least_change_taken_as_resolved": "4%"}, "mean coordination number": {"bar": "missed, with an error in a change of 13% (15% among films), against a bar of 10% and 69% for predicting no change", "least_change_taken_as_resolved": "17%"}}}, "atoms_in_the_cell": {"Al": 8, "Hf": 21, "O": 66, "Ti": 6}, "density_g_per_cm3": 7.527, "youngs_modulus_gpa": 151.994, "mean_coordination": 6.029, "mean_bond_length_angstrom": 2.027, "formation_energy_ev_per_atom": -3.539, "static_dielectric_constant": 17.787, "refractive_index": 2.086, "tauc_gap_ev": 4.34, "bulk_modulus_gpa": 148.507, "shear_modulus_gpa": 57.166, "electronic_dielectric_constant": 4.207, "hse06_gap_between_levels_at_gamma_ev": 4.295, "failures": [], "structure_from_the_learned_potential": {"cubic_cell_side_angstrom": 10.558, "positions_angstrom": {"Al": [[8.106, 0.276, 10.321], [1.811, 2.321, 9.084], [4.777, 9.119, 5.886], [9.765, 8.332, 0.718], [4.821, 1.169, 10.34], [2.614, 9.975, 1.151], [6.999, 2.262, 1.368], [2.381, 6.982, 5.645]], "Hf": [[8.655, 6.166, 9.006], [6.173, 3.918, 7.38], [10.177, 8.196, 6.909], [5.589, 7.279, 3.833], [10.387, 1.28, 1.422], [5.459, 4.659, 2.083], [5.441, 10.3, 2.553], [1.387, 5.471, 0.012], [1.59, 0.156, 6.402], [0.662, 4.762, 3.558], [6.273, 9.055, 8.473], [9.332, 3.009, 9.235], [9.921, 1.575, 4.639], [4.146, 3.953, 9.962], [4.623, 1.202, 7.293], [8.376, 5.516, 5.283], [8.256, 9.268, 3.8], [0.91, 8.566, 3.668], [1.087, 4.656, 7.209], [6.481, 7.684, 0.73], [2.306, 1.609, 3.592]], "O": [[7.462, 9.2, 10.066], [10.497, 4.624, 5.487], [0.259, 2.657, 3.035], [1.12, 6.728, 7.09], [8.953, 6.501, 6.934], [9.241, 5.435, 3.432], [4.773, 7.982, 7.487], [6.754, 1.32, 2.907], [4.811, 5.105, 8.315], [8.545, 6.969, 0.557], [2.695, 6.819, 9.344], [8.561, 4.57, 10.438], [9.911, 7.83, 9.021], [6.617, 2.03, 6.481], [9.711, 10.137, 0.39], [10.556, 5.125, 9.01], [9.948, 0.612, 6.48], [1.452, 6.572, 4.063], [2.603, 3.675, 3.749], [1.079, 0.048, 4.262], [4.475, 5.593, 3.599], [4.987, 0.079, 8.935], [3.597, 10.405, 6.099], [6.789, 6.955, 8.948], [7.42, 3.868, 2.069], [2.814, 5.233, 6.011], [6.499, 0.825, 0.427], [0.286, 2.862, 7.881], [1.751, 0.855, 1.757], [9.407, 0.445, 3.026], [8.623, 1.986, 0.553], [5.473, 3.345, 3.871], [5.255, 5.678, 0.263], [6.024, 10.198, 6.767], [5.026, 8.17, 2.155], [5.865, 9.305, 4.378], [9.795, 8.401, 2.513], [4.364, 3.085, 6.284], [1.365, 2.041, 5.424], [6.803, 6.222, 2.277], [4.988, 8.27, 10.048], [5.374, 2.612, 8.816], [1.6, 8.633, 5.664], [8.231, 9.247, 7.399], [0.098, 5.025, 1.529], [0.76, 7.418, 0.386], [7.255, 9.152, 2.074], [3.264, 2.086, 10.155], [0.467, 2.34, 10.302], [8.063, 4.206, 8.004], [4.023, 7.664, 5.13], [8.319, 1.191, 8.703], [7.963, 0.504, 4.991], [7.523, 7.295, 4.56], [2.081, 9.586, 10.121], [9.716, 8.662, 5.023], [2.322, 4.109, 8.913], [8.437, 3.1, 4.708], [2.561, 1.329, 7.8], [5.318, 2.962, 0.919], [2.945, 4.694, 0.92], [4.223, 0.014, 1.015], [6.499, 4.999, 5.721], [0.885, 9.475, 7.901], [4.072, 0.818, 3.598], [2.297, 8.836, 2.382]], "Ti": [[1.376, 8.243, 9.292], [6.848, 2.267, 4.56], [8.609, 5.285, 1.634], [4.553, 6.86, 8.961], [3.965, 4.205, 4.875], [8.124, 0.408, 6.911]]}}, "structure_relaxed_by_dft": {"cubic_cell_side_angstrom": 10.54, "positions_angstrom": {"Al": [[8.102, 0.265, 10.31], [1.807, 2.311, 9.078], [4.758, 9.099, 5.858], [9.737, 8.312, 0.74], [4.838, 1.193, 10.318], [2.619, 9.996, 1.166], [7.0, 2.258, 1.381], [2.366, 6.956, 5.627]], "Hf": [[8.633, 6.15, 8.984], [6.16, 3.91, 7.367], [10.161, 8.158, 6.903], [5.591, 7.265, 3.813], [10.371, 1.291, 1.435], [5.428, 4.652, 2.058], [5.443, 10.282, 2.533], [1.376, 5.443, 10.523], [1.579, 0.162, 6.419], [0.66, 4.753, 3.517], [6.273, 9.028, 8.439], [9.321, 3.009, 9.232], [9.914, 1.592, 4.649], [4.134, 3.953, 9.926], [4.622, 1.185, 7.273], [8.362, 5.476, 5.265], [8.246, 9.257, 3.802], [0.91, 8.569, 3.681], [1.09, 4.604, 7.156], [6.461, 7.668, 0.716], [2.318, 1.612, 3.602]], "O": [[7.448, 9.174, 10.048], [10.469, 4.58, 5.447], [0.251, 2.659, 3.043], [1.088, 6.66, 7.023], [8.926, 6.477, 6.915], [9.223, 5.444, 3.414], [4.754, 7.98, 7.454], [6.772, 1.313, 2.913], [4.803, 5.104, 8.293], [8.526, 6.956, 0.556], [2.66, 6.824, 9.311], [8.508, 4.565, 10.411], [9.889, 7.808, 9.004], [6.611, 2.022, 6.482], [9.7, 10.115, 0.406], [10.517, 5.085, 8.978], [9.932, 0.612, 6.489], [1.437, 6.563, 4.049], [2.598, 3.673, 3.738], [1.086, 0.075, 4.286], [4.464, 5.582, 3.584], [5.02, 0.089, 8.92], [3.585, 10.393, 6.077], [6.768, 6.939, 8.92], [7.403, 3.859, 2.082], [2.815, 5.21, 5.993], [6.506, 0.807, 0.46], [0.295, 2.824, 7.883], [1.761, 0.888, 1.771], [9.422, 0.435, 3.042], [8.617, 1.996, 0.561], [5.451, 3.328, 3.839], [5.236, 5.673, 0.246], [6.016, 10.174, 6.734], [5.014, 8.172, 2.136], [5.866, 9.283, 4.368], [9.781, 8.376, 2.528], [4.369, 3.075, 6.276], [1.362, 2.065, 5.443], [6.775, 6.204, 2.265], [4.968, 8.255, 10.011], [5.371, 2.607, 8.805], [1.593, 8.618, 5.674], [8.217, 9.224, 7.385], [0.083, 4.998, 1.505], [0.75, 7.395, 0.403], [7.252, 9.119, 2.072], [3.263, 2.088, 10.139], [0.479, 2.367, 10.31], [8.056, 4.182, 7.974], [4.004, 7.645, 5.108], [8.309, 1.182, 8.703], [7.963, 0.519, 4.993], [7.514, 7.26, 4.55], [2.06, 9.628, 10.126], [9.702, 8.661, 5.026], [2.315, 4.107, 8.894], [8.398, 3.115, 4.703], [2.569, 1.323, 7.798], [5.325, 2.945, 0.898], [2.939, 4.691, 0.918], [4.227, 0.031, 1.003], [6.47, 4.975, 5.694], [0.893, 9.435, 7.904], [4.092, 0.825, 3.594], [2.297, 8.865, 2.395]], "Ti": [[1.364, 8.267, 9.327], [6.818, 2.262, 4.554], [8.577, 5.279, 1.634], [4.523, 6.859, 8.925], [3.972, 4.199, 4.86], [8.109, 0.41, 6.91]]}}, "run_times": ["melt and quench on the learned potential PET-MAD-S 1.6 (with VASP's single points, to correct its pressure), 6 runs (98 to 101 atoms): 9,953 to 17,351 s each on 4 vCPUs (AMD EPYC).", "r²SCAN+rVV10 relaxation in VASP, 6 runs (98 to 101 atoms): 328 to 1,413 s each on 16 vCPUs (AMD EPYC, Intel Xeon).", "r²SCAN response to a field in VASP, 4 runs (98 to 101 atoms): 847 to 1,923 s each on 16 vCPUs (AMD EPYC, Intel Xeon).", "r²SCAN+rVV10 force constants in VASP, 4 runs (98 to 101 atoms): 601 to 1,578 s each on 16 vCPUs (AMD EPYC).", "r²SCAN+rVV10 elastic constants in VASP, 6 runs (98 to 101 atoms): 719 to 2,538 s each on 16 vCPUs (AMD EPYC, Intel Xeon).", "HSE06 levels in VASP, 4 runs (98 to 101 atoms): 141 to 320 s each on 16 vCPUs (AMD EPYC, Intel Xeon).", "r²SCAN optical spectrum in VASP, 4 runs (98 to 101 atoms): 606 to 1,064 s each on 16 vCPUs (AMD EPYC, Intel Xeon)."]}